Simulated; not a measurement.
{"formula": "Na2Ba2UO2S4", "space_group": "P-1", "property": "point defect", "of": {"defect": "O vacancy"}, "method": {"name": "HSE06 supercell at one k-point, with the atoms held where r²SCAN left them after a search in PBEsol, and corrected for its size", "program": "VASP 6.6.1, with our DFT code for the band gap and the permittivities, and pydefect 0.10.1 for the correction", "known_error": "Seven anion vacancies' levels were 0.5 eV from measured ones on average."}, "notes": ["Charges from +2 to 0 were calculated, in a supercell of 55 atoms whose images lie 10.6 Å apart. There, at one mean-value k-point, away from Γ, VASP relaxed five defect structures with PBEsol, and then, with r²SCAN, the best at each charge that the defect held. A relaxation stops, often at its first step in the second functional, once it is predicted to gain under 4 meV more in the first or 8 meV in the second, and that gain is counted. One that runs out of steps may have up to 50 meV left. The size correction (after Kumagai and Oba) uses a static permittivity of 10.6 to 15.3 by axis.", "Each charge's spin was chosen at a k-point that splits degenerate levels, and in PBEsol unless another came close there, so a higher one may be the true one.", "The remaining notes are on the crystal's structure and ground state.", "The gap in r²SCAN is typically 20 to 30% too narrow, by our tests."], "caution": "Some of these results are doubtful; see the notes after them.", "structure": {"cell": {"a": 6.394, "b": 6.744, "c": 6.793, "alpha": 81.21, "beta": 67.13, "gamma": 72.77}, "sites": [["Na", "2i", 0.1291, 0.4063, 0.2104], ["Ba", "2i", 0.4187, 0.8095, 0.3247], ["U", "1a", 0, 0, 0], ["O", "2i", 0.2353, 0.0845, 0.0445], ["S", "2i", 0.1016, 0.1988, 0.6177], ["S", "2i", 0.319, 0.6576, 0.8196]], "relaxed_in": "r²SCAN", "starting_structure": "a measured one from the Crystallography Open Database"}, "values": {"host_band_gap_eV": 2.56, "stable_charges": [2, 1, 0], "further_charges_may_be_stable": true, "transition_levels": [{"charges": "+2/+1", "above_valence_band_eV": 0.24, "below_conduction_band_eV": 2.32}, {"charges": "+1/0", "above_valence_band_eV": 1.48, "below_conduction_band_eV": 1.08}]}, "ground_state": {"method": "r²SCAN", "program": "our DFT code", "energy_above_hull_meV_per_atom": 0, "magnetic_order": "none"}, "notes_on_the_results": {"notes": ["VASP then ran HSE06 on three of the defect's structures and on the perfect cell, with the atoms held. Those are the states that were stable in r²SCAN or might become so, and the hybrid hasn't tested any other charge. The valence-band top is the perfect cell's highest level, moved by r²SCAN's step from its k-point to the true top, and the gap of 2.6 eV is HSE06's by our DFT code. These values leave out spin–orbit coupling, which narrows the ground state's gap by 0.07 eV.", "As the Fermi level rises through the gap, the defect's charge goes from +2 to +1, then 0. (+2/+1) lies 0.24 eV above the valence-band top and 2.32 eV below the conduction-band bottom. (+1/0) lies 1.48 eV above the valence-band top and 1.08 eV below the conduction-band bottom. No negative state was found to be stable in the gap.", "Counting from the valence-band top, the study from r²SCAN's energies, in the same gap, has (+2/+1) at 0.46 eV; (+1/0) at 1.48 eV.", "At a charge of +2, its nearest U (at first 1.90 Å away) moves about 0.05 Å outwards. At a charge of +1, with one unpaired electron and 88% of the atoms' spin on one U, its nearest U (at first 1.90 Å away) moves about 0.1 Å outwards. At a charge of 0, with two unpaired electrons and 91% of the atoms' spin on one U, its nearest U (at first 1.90 Å away) moves about 0.1 Å outwards.", "Much of the conduction-band bottom lies on U, whose 5f levels r²SCAN misplaces, so the defect's levels are less sure than usual. No run was made at a negative charge, since the search stops where PBEsol shows no level of the defect's own for more electrons, so such a state isn't ruled out. That near the valence-band top, and at so high a charge, (+2/+1) may not lie in the gap at all, given the error of the correction for the cell's size.", "In the study in r²SCAN, the last hole at a charge of +2 is bound hardly more deeply, if at all, than one that traps itself in the perfect crystal, which gains 0.33 eV with its self-interaction avoided. So it may belong or pass to the host, and that charge may not be stable. HSE06 often makes so wide a gap too narrow, by a few tenths of an eV or, in the widest, by over 2 eV, so levels may lie further from one edge or both than is given, and one just inside the true gap may be missed."]}, "run_times": {"this_property": ["Our DFT code, r²SCAN single point (11 atoms, 36 k-points): 7 s on 4 vCPUs (AMD EPYC).", "Our DFT code, HSE06 single point with band energies (11 atoms, 75 k-points, bands at 4 k-points): 3.0 min on 32 vCPUs (AMD EPYC).", "Our DFT code, r²SCAN single point with band energies (11 atoms, 80 k-points, bands at 4 k-points): 20 s on 4 vCPUs (AMD EPYC).", "Our DFT code, r²SCAN DFPT Γ-point phonons, permittivity and Born charges with their ground state (11 atoms, 120 k-points, 288-point k-mesh for the field's response in a reduced basis, 8×8×8 k-mesh for the sum of the electric susceptibility): 7.3 min on 16 vCPUs (AMD EPYC).", "pydefect, finite-size charge corrections, 7 runs: 2 to 3 s each on 4 vCPUs, summing to 16 s.", "Its runs, timed or not, include those on the perfect crystal, and the semilocal search for the defect's structures."]}}